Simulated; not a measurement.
{"formula": "LaPd2As2", "space_group": "I4/mmm", "property": "sound speeds, the Debye temperature, and rough estimates of the thermal conductivity", "method": {"name": "Christoffel's equation for sound, starting from the crystal as relaxed in rev-vdW-DF2", "program": "VASP 6.6.1", "run_in": "rev-vdW-DF2", "by_quantity": ["Debye temperature, longitudinal speed of sound, transverse speed of sound: rev-vdW-DF2, from the elastic constants"], "in_general": "The elastic constants, from strained cells in the ground state's own method, give the speeds and the Debye temperature. Cahill's model gives the conductivity of a glass, and Slack's formula a rough one for the crystal, with no scattering calculated and the anharmonicity guessed from Poisson's ratio. In our test on 51 measured crystals, with r²SCAN's elastic constants, Slack's was typically off by a factor of 2.6, either way. The ground state's own program gives the stresses. Our own scripts fit the elastic constants to them, and apply the published formulas."}, "caution": "Some of these results are doubtful; see the notes after them.", "structure": {"cell": {"a": 4.33, "c": 10.417}, "sites": [["La", "2a", 0, 0, 0], ["Pd", "4d", 0, 0.5, 0.25], ["As", "4e", 0, 0, 0.3791]], "relaxed_in": "rev-vdW-DF2", "starting_structure": "a calculated one from the Materials Project"}, "values": {"longitudinal_sound_speed_of_a_polycrystal_in_km/s": 4.23, "shear_sound_speed_of_a_polycrystal_in_km/s": 2.04, "Debye_mean_of_the_sound_speeds_in_km/s": 2.28, "highest_sound_speed_in_any_direction_in_km/s": 4.46, "lowest_sound_speed_in_any_direction_in_km/s": 1.62, "acoustic_impedance_of_a_polycrystal_in_MRayl": 36.1, "Debye_temperature_from_the_elastic_constants_in_K": 252, "least_lattice_thermal_conductivity_at_300_K_by_Cahill's_model_in_W/(m_K)": 0.6, "lattice_thermal_conductivity_at_300_K_by_Slack's_formula_in_W/(m_K)": null}, "notes_on_the_results": {"notes": ["Sound, from the elastic constants by VASP's rev-vdW-DF2: in a polycrystal 4.23 km/s lengthwise and 2.04 in shear, from a bulk modulus of 106 GPa, a shear modulus of 35.3 GPa and a density of 8.53 g/cm³. Its acoustic impedance is 36.1 MRayl.", "The three waves' speeds in km/s are 4.22, 2.31 and 1.85 along a; 4.20, 2.31 and 2.31 along c. Over all directions they range from 1.62 to 4.46.", "Debye temperature: 252 K, from a mean speed of 2.28 km/s, which is over the single crystal's directions and weights the slowest waves most.", "Cahill's model gives 0.60 W/(m K) at 300 K for the conductivity that its lattice would have as a glass, which is roughly the least that it could have.", "In rev-vdW-DF2 it is a metal, whose electrons carry and scatter heat, so Slack's estimate is left out.", "A strain moves atoms by up to 0.11 Å, so a constant may depend on the strain's size."]}, "run_times": {"this_calculation": ["The learned potential PET-OMat, finite-difference Hessian to precondition DFT's relaxation, 5 runs (5 atoms): 7 to 11 s each on 4 vCPUs, summing to 48 s.", "VASP, rev-vdW-DF2 relaxation in a fixed cell for the elastic constants, 5 runs (5 atoms, 16×16×16 k-mesh): from 4.2 min (2 steps) to 2.8 h (10 steps) on 16 vCPUs, summing to 5.2 h.", "VASP, rev-vdW-DF2 single point for the elastic constants (5 atoms, 16×16×16 k-mesh): 5.8 min on 16 vCPUs (AMD EPYC).", "Together these used 85 vCPU-hours."]}}